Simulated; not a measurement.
{"formula": "MgS", "space_group": "R3m", "property": "point defect", "of": {"defect": "N on S's site", "site": ["S", "3a", 0, 0, 0.084]}, "method": {"name": "HSE06 supercell at one k-point, with the atoms held where r²SCAN left them after a search in PBEsol, and corrected for its size", "program": "VASP 6.6.1, with our DFT code for the band gap and the permittivities, and pydefect 0.10.1 for the correction"}, "notes": ["Only the nearest neighbours are listed, so longer bonds may be left out.", "The remaining notes are on the crystal's structure and ground state.", "The gap in r²SCAN is typically 20 to 30% too narrow, by our tests."], "caution": "Some of these results are doubtful; see the notes after them.", "values": {"host_band_gap_eV": 4.53, "stable_charges": null, "transition_levels": [{"charges": "+3/+2", "above_valence_band_eV": 0.41, "below_conduction_band_eV": 4.13}, {"charges": "+2/0", "above_valence_band_eV": null, "below_conduction_band_eV": null}, {"charges": "0/-1", "above_valence_band_eV": 1.33, "below_conduction_band_eV": 3.2}]}, "structure": {"cell": {"a": 4.019, "c": 29.198}, "sites": [["Mg", "3a", 0, 0, 0], ["Mg", "3a", 0, 0, 0.2217], ["Mg", "3a", 0, 0, 0.4442], ["S", "3a", 0, 0, 0.084], ["S", "3a", 0, 0, 0.306], ["S", "3a", 0, 0, 0.5282]], "relaxed_in": "r²SCAN", "starting_structure": "a calculated one from the Alexandria database"}, "ground_state": {"method": "r²SCAN", "program": "our DFT code", "energy_above_hull_meV_per_atom": 26, "magnetic_order": "none"}, "notes_on_the_results": {"notes": ["Charges from +3 to −1 were calculated, in a supercell of 48 atoms whose images lie 10.6 Å apart. There, at one mean-value k-point, away from Γ, VASP relaxed 26 defect structures with PBEsol, and then, with r²SCAN, the best at each charge that the defect held. A relaxation stops, often at its first step in the second functional, once it is predicted to gain under 4 meV more in the first or 8 meV in the second, and that gain is counted. One that runs out of steps may have up to 50 meV left. The size correction (after Kumagai and Oba) uses a static permittivity of 6.2 to 6.5 by axis. Of three sites it is on the one that is lowest at a charge of −1, by 0.02 and 0.05 eV in PBEsol. Its other charges were started only there, and on another site its levels may differ.", "VASP then ran HSE06 on five of the defect's structures and on the perfect cell, with the atoms held. Those are the states that were stable in r²SCAN or might become so, and the hybrid hasn't tested any other charge. The valence-band top is the perfect cell's highest level, moved by r²SCAN's step from its k-point to the true top, and the gap of 4.5 eV is HSE06's by our DFT code.", "The study in r²SCAN has these doubts. The closed shell at a charge of +1 came out unstable beside a stable open one, from whose structure it wasn't started. So a lower form or spin of it may have been missed, and its energy and levels aren't settled. The hybrid ran only on its structures, so a level beside a charge of +1 isn't settled here either.", "As the Fermi level rises through the gap, the defect's charge seems to go from +3 to +2, then 0, then −1. (+3/+2) lies 0.41 eV above the valence-band top and 4.13 eV below the conduction-band bottom. (+2/0) isn't settled, and came out 0.75 eV above the valence-band top and 3.78 eV below the conduction-band bottom. It takes more than one electron at once (negative U), and there the charge +1 lies 0.21 eV higher. (0/−1) lies 1.33 eV above the valence-band top and 3.20 eV below the conduction-band bottom.", "Counting from the valence-band top, the study from r²SCAN's energies, in the same gap, has (+3/+2) at 0.29 eV; (+2/0) at 0.61 eV; (0/−1) at 1.37 eV. Not all of that study's levels are settled.", "At a charge of −1, it has 4 Mg at 2.02 Å, where S had 4 Mg at 2.45 Å. At a charge of 0, with one unpaired electron and 85% of the atoms' spin on one N, it has 4 Mg at 2.15 Å, where S had 4 Mg at 2.45 Å. At a charge of +2, with one unpaired electron and 92% of the atoms' spin on one S and one N, it has 1 S at 1.69 Å and 3 Mg at 2.13 to 2.24 Å, where S had 4 Mg at 2.45 Å (of which 1 Mg is now 3.83 Å away), and lies 0.9 Å off the site, and one S atom has moved 1.5 Å towards the defect's site. At a charge of +3, it has 1 S at 1.67 Å and 3 Mg at 2.17 Å, where S had 4 Mg at 2.45 Å (of which 1 Mg is now 3.79 Å away), and lies 0.8 Å off the site, and one S atom has moved 2.1 Å towards the defect's site, and two S have formed a bond of 2.21 Å.", "In the study in r²SCAN, the last hole at a charge of +3 is bound hardly more deeply, if at all, than one that traps itself in the perfect crystal, which gains 0.32 eV with its self-interaction avoided. So it may belong or pass to the host, and that charge may not be stable. HSE06 often makes so wide a gap too narrow, by a few tenths of an eV or, in the widest, by over 2 eV, so levels may lie further from one edge or both than is given, and one just inside the true gap may be missed.", "The remaining notes are on the crystal's structure and ground state.", "The crystal lies 26 meV per atom above another structure of this formula, a measured one (COD 9008672) in space group Fm-3m."], "on_the_method": {"known_error": "Only two deep acceptors' levels were checked, which were 0.06 and 0.13 eV deeper than measured."}}, "run_times": {"this_property": ["Our DFT code, r²SCAN single point (6 atoms, 100 k-points): 4 s on 4 vCPUs (AMD EPYC).", "Our DFT code, HSE06 single point with band energies (6 atoms, 49 k-points, bands at 1 k-point): 17 s on 16 vCPUs (AMD EPYC).", "Our DFT code, r²SCAN single point with band energies (6 atoms, 147 k-points, bands at 4 k-points): 5 s on 4 vCPUs (AMD EPYC).", "Our DFT code, r²SCAN DFPT Γ-point phonons, permittivity and Born charges with their ground state (6 atoms, 100 k-points, further k-points of its own for the field's response): 11 s on 16 vCPUs (AMD EPYC).", "pydefect, finite-size charge corrections, 31 runs: 2 to 3 s each on 4 vCPUs (AMD EPYC), summing to 72 s.", "Its runs, timed or not, include those on the perfect crystal, and the semilocal search for the defect's structures."]}}